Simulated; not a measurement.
{"formula": "DyH2Br", "space_group": "R-3m", "property": "electric field gradients and quadrupole couplings", "method": {"name": "r²SCAN+rVV10", "program": "our DFT code", "known_error": "In our tests on 74 crystals, 83 quadrupole couplings of various elements lay typically 10% from the measured ones, and within 25% four times in five, though small ones can be far off."}, "notes": ["The gradients are for atoms at rest. Vzz is the tensor's principal value of largest size. A coupling is the size of eQVzz/h, for the isotope's tabulated quadrupole moment Q (Stone, IAEA, INDC(NDS)-0833, 2021). A site's number counts its element's sites in the structure's order.", "Our tests had no ²H.", "Any hyperfine field from the 4f moments of Dy is left out.", "The remaining notes are on the crystal's structure and ground state.", "Dy is calculated as trivalent, with its 4f electrons held in the core, so their moment and levels are left out. Its PAW file is pslibrary's, regenerated with an added f projector that was set by agreement with VASP.", "The gap in r²SCAN+rVV10 is typically 20 to 30% too narrow, by our tests."], "structure": {"cell": {"a": 3.729, "c": 30.749}, "sites": [["Dy", "6c", 0, 0, 0.1149], ["H", "6c", 0, 0, 0.1866], ["H", "6c", 0, 0, 0.4546], ["Br", "6c", 0, 0, 0.2813]], "relaxed_in": "r²SCAN+rVV10", "starting_structure": "a calculated one, made by putting other elements into a structure from the Materials Project or the Crystallography Open Database and relaxing it with the learned potential PET-OMat"}, "values": {"sites": {"Dy": {"Vzz_1e21_V_per_m2": null}, "H1": {"Vzz_1e21_V_per_m2": 0.22, "asymmetry": 0.0, "isotope": "2H", "quadrupole_coupling_size_MHz": 0.015, "highest_NQR_line_MHz": 0.011}, "H2": {"Vzz_1e21_V_per_m2": -0.54, "asymmetry": 0.0, "isotope": "2H", "quadrupole_coupling_size_MHz": 0.037, "highest_NQR_line_MHz": 0.028}, "Br": {"Vzz_1e21_V_per_m2": 3.98, "asymmetry": 0.0, "Vzz_axis": "along c (towards a neighbouring H)", "isotope": "79Br", "quadrupole_coupling_size_MHz": 29.7, "highest_NQR_line_MHz": 14.9}}}, "ground_state": {"method": "r²SCAN+rVV10", "program": "our DFT code", "energy_above_hull_meV_per_atom": 0, "magnetic_order_without_4f_moments": "none"}, "notes_on_the_results": {"notes": ["In 10²¹ V/m², Vzz comes out as +5.9 (asymmetry 0.00) at Dy. That isn't given as a value, since the 4f electrons are frozen as a round shell, which leaves out their own gradient.", "By Löwdin's projections, Br's p orbital along the axis of Vzz holds 1.75 electrons, and the two across it 1.77 each on average. These counts move charge from anions to cations, so they compare only between sites with like neighbours, and to about 0.03 electron. In our tests an imbalance of under 0.2 electron followed the gradient poorly."]}, "run_times": {"this_property": ["Our DFT code, r²SCAN+rVV10 single point with electric field gradients (8 atoms, 432 k-points): 14 s on 4 vCPUs (Intel Xeon).", "Our DFT code, r²SCAN+rVV10 single point (8 atoms, 432 k-points): 15 s on 4 vCPUs (Intel Xeon).", "Together these used 1.9 vCPU-minutes."]}}